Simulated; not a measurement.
{"material": "amorphous Sn₅₇In₂₀Ga₁₄Al₉ oxide", "nominal_atomic_percent": {"Al": 3.23, "Ga": 5.03, "In": 7.18, "O": 64.09, "Sn": 20.47}, "how_its_cells_were_made": "The learned potential PET-MAD-S 1.6 cooled 6 melts of about 103 atoms (starting temperature 3200 to 3900 K) at 70 to 86 K/ps, with its pressure corrected to DFT's, to 45% of their starting temperature, and then to 300 K in a few ps. VASP, in r²SCAN+rVV10 without spin, then relaxed each glass's atoms and volume at 0 K. Springs kept the hot anions from pairing. So fast a quench leaves more disorder than a real glass has, and the composition may really crystallise or unmix.", "cell": "Number 5 of 6. One cell's values scatter about the glass's.", "atoms_in_the_cell": {"Al": 4, "Ga": 5, "In": 7, "O": 66, "Sn": 21}, "structure": {"method": "A learned potential's quench, last relaxed in r²SCAN+rVV10 by our DFT code.", "cubic_cell_side_angstrom": 10.845, "positions_angstrom": {"Al": [[5.13, 0.05, 9.69], [7.47, 9.3, 0.45], [2.3, 10.37, 4.27], [3.51, 0.18, 1.67]], "Ga": [[1.16, 3.25, 8.13], [8.79, 3.84, 1.39], [8.34, 0.85, 2.4], [4.9, 5.8, 4.07], [5.03, 8.1, 9.36]], "In": [[5.63, 8.99, 3.35], [8.86, 4.52, 7.3], [10.16, 5.61, 4.58], [6.99, 7.25, 6.21], [0.75, 8.34, 5.84], [0.83, 2.1, 2.37], [4.3, 5.51, 7.11]], "O": [[2.78, 5.91, 8.63], [6.24, 2.52, 5.31], [3.54, 3.07, 4.0], [9.1, 3.52, 5.33], [1.4, 7.95, 1.17], [8.26, 2.88, 10.66], [1.3, 8.24, 8.48], [8.75, 6.11, 6.04], [8.49, 0.25, 8.73], [3.51, 0.99, 6.42], [4.13, 10.36, 4.39], [7.93, 2.72, 2.65], [2.18, 0.14, 8.91], [4.88, 1.29, 2.59], [5.5, 7.14, 7.83], [4.13, 9.41, 1.88], [0.33, 1.92, 7.11], [3.49, 5.71, 5.23], [1.81, 10.77, 0.68], [8.23, 8.33, 9.98], [10.02, 1.35, 1.42], [4.53, 7.09, 2.89], [7.75, 5.18, 9.02], [2.76, 5.59, 0.95], [2.31, 0.66, 2.94], [0.77, 6.32, 6.21], [2.49, 9.43, 6.18], [5.14, 3.67, 0.24], [5.98, 1.44, 8.98], [4.09, 0.84, 0.03], [6.04, 0.11, 6.09], [7.14, 10.58, 3.48], [7.5, 7.98, 4.16], [9.65, 0.46, 3.73], [6.16, 5.39, 5.4], [10.01, 8.64, 4.49], [4.9, 6.59, 10.62], [0.3, 2.08, 9.79], [9.16, 8.88, 1.73], [3.35, 8.53, 10.27], [1.66, 8.81, 3.78], [7.9, 0.18, 0.67], [6.73, 8.13, 1.59], [9.73, 7.18, 8.29], [5.97, 9.5, 10.35], [10.63, 3.98, 1.59], [8.3, 5.67, 0.9], [5.25, 8.22, 5.38], [5.08, 4.29, 8.59], [10.44, 9.98, 10.0], [8.67, 0.73, 6.02], [10.73, 9.87, 7.05], [10.28, 6.78, 2.64], [2.57, 3.3, 9.41], [10.74, 4.56, 8.21], [5.62, 4.42, 2.98], [1.26, 5.4, 3.54], [8.37, 5.27, 3.38], [7.69, 2.92, 7.81], [0.04, 6.14, 10.43], [2.53, 2.77, 1.26], [0.63, 2.96, 4.27], [4.65, 9.79, 8.35], [8.03, 9.04, 6.77], [1.0, 0.38, 5.13], [2.37, 3.84, 6.79]], "Sn": [[8.9, 6.45, 10.0], [0.81, 6.35, 8.34], [7.25, 3.86, 4.28], [1.59, 0.29, 7.04], [1.53, 9.33, 10.11], [10.24, 1.72, 5.27], [7.21, 1.08, 7.35], [8.44, 9.86, 4.87], [0.08, 8.74, 2.61], [9.48, 1.04, 10.37], [4.68, 1.45, 4.76], [4.48, 9.72, 6.41], [3.79, 4.9, 10.08], [4.39, 3.13, 2.04], [2.2, 1.6, 10.37], [2.15, 4.22, 4.9], [9.36, 9.23, 8.37], [6.64, 3.41, 9.51], [0.79, 5.71, 1.47], [3.65, 7.56, 1.17], [8.19, 7.1, 2.45]]}}, "density": {"method": "The volume that VASP's r²SCAN+rVV10 gave after the learned potential's quench.", "known_error": "It was 4% from the measured density (root mean square) in 45 oxide glasses and dense films.", "g_per_cm3": 6.26}, "thermal_conductivity": {"method": "Calculated by the harmonic theory of Allen and Feldman, in r²SCAN+rVV10 without spin, by our plane-wave PAW DFT code. That relaxed the cell's atoms again at its volume, to 0.003 eV/Å, and found its force constants by perturbation theory, at 500 eV and Γ. They were interpolated to 4×4×4 wavevectors, with the long-ranged forces of the Born charges. A mode's diffusivity sums its couplings to the others by the heat flux, and we gave that sum's delta function a Gaussian's standard deviation of 1.1 meV, which is four spacings of the lower half of the modes. The modes have Bose–Einstein statistics, and the structure is frozen at every temperature. Anharmonicity, the long free paths of sound waves, any electrons' heat and a film's interfaces are left out.", "known_error": "It usually reads low, and it failed its check on films. For about 55 bulk oxide glasses at room temperature, it gave a median 0.8 of the measured value, and 0.65 to 1.1 for eight in ten. About a quarter of those were measured as diffusivities, which we multiplied by our own heat capacities. For 19 oxide and nitride films the median was 0.8 too, but that range was 0.5 to 1.6, and it predicted the changes between one laboratory's films no better than assuming none. In–Zn and In–Ga–Zn oxides read 0.45 to 0.75, and no oxide of Hf or Zr could be checked. Other temperatures are nearly unchecked, and the cold values can be much lower still, as Si₃N₄'s was at 100 K.", "at_300_k_w_per_m_k": 0.837, "along_x_y_and_z_at_300_k_w_per_m_k": [0.786, 0.832, 0.893], "by_temperature_w_per_m_k": {"100 K": 0.433, "150 K": 0.592, "200 K": 0.704, "250 K": 0.782, "300 K": 0.837, "400 K": 0.905, "500 K": 0.942, "600 K": 0.964}}, "dielectric_response": {"method": "Perturbation theory in r²SCAN+rVV10 by our DFT code, on a shifted 2×2×2 mesh, with the ions' part from the harmonic modes at Γ. One soft mode can dominate that part in a cell.", "known_error": "These weren't themselves checked against measurements. In 356 oxide cells both constants were a median 2% above those of a method in VASP, whose static constant erred by about 25% against measured oxides. That one was 1.6 to 1.8 times too high for five of nine films with much La or Zr, and only 0.4 to 0.6 of the four highest measured constants, those of Nb₂O₅, SrTa₂O₆, LaLuO₃ and a bismuth borate.", "electronic_dielectric_constant": 4.18, "static_dielectric_constant": 14.5, "mean_born_charges_e": {"Al": 3.0, "Ga": 3.09, "In": 3.34, "O": -2.06, "Sn": 4.06}}, "run_times": ["r²SCAN+rVV10 relaxation, perturbation theory with a field and Allen–Feldman sums in our DFT code (103 atoms): 733 s on 16 vCPUs (AMD EPYC)."]}